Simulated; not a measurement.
{"formula": "CuNb2O6", "space_group": "C2", "property": "band gap", "method": {"name": "HSE06, without phonons or spin–orbit coupling", "program": "dft", "known_error": "In our tests on nine magnetic oxides of copper, HSE06's gap was always wider than the measured one, by 1.4 eV on average."}, "notes": ["The least direct gap is taken within one spin.", "HSE06's band edges were sought on its k-mesh, at points where the ground state's bands lie at or near their edges, and where its own levels pointed to a narrower gap. So a place that symmetry doesn't fix is usually taken from those bands, and is only rough.", "Excitations within a partly filled d shell can absorb light far below this gap.", "Coordinates of k are in the reciprocal axes of the conventional cell.", "The remaining notes are on the crystal's structure and ground state.", "r²SCAN can choose the wrong magnetic order, or give one to a crystal that really has none."], "caution": "The crystal's structure or ground state is in some doubt; see the notes after the results.", "structure": {"cell": {"a": 15.305, "b": 8.51, "c": 4.595, "beta": 90.81}, "sites": [["Cu", "2a", 0, 0, 0], ["Cu", "4c", 0.1674, 0.4926, 0.4935], ["Nb", "2a", 0, 0.6303, 0], ["Nb", "2b", 0, 0.2943, 0.5], ["Nb", "4c", 0.1476, 0.8462, 0.5092], ["Nb", "4c", 0.1845, 0.1816, 0.001], ["O", "4c", 0.0458, 0.4877, 0.7434], ["O", "4c", 0.0535, 0.8288, 0.7701], ["O", "4c", 0.0582, 0.1653, 0.7745], ["O", "4c", 0.1073, 0.6657, 0.2662], ["O", "4c", 0.1108, 0.3198, 0.2695], ["O", "4c", 0.1192, 0.0035, 0.2544], ["O", "4c", 0.2113, 0.0009, 0.7665], ["O", "4c", 0.2196, 0.6691, 0.734], ["O", "4c", 0.2266, 0.3305, 0.7352]], "relaxed_in": "r²SCAN", "starting_structure": "a calculated one from the Alexandria database"}, "values": {"band_gap_eV": 3.15, "gap_type": "indirect", "valence_top_at": "zone-boundary point k = (0.5, 0.5, 0)", "conduction_bottom_at": "near k = (0.18, 0, −0.07)", "least_direct_gap_eV": 3.2, "least_direct_gap_at": "Γ", "sizes_of_the_largest_moments_within_atomic_spheres_μB": {"Cu": 0.78}}, "measured": ["Measured on CuNb2O6 (phase not stated): band gap 1.9 eV (powder, p-type, solution combustion synthesis, calcined at 600 C).", "Measured on CuNb2O6 (phase not stated): band gap 1.9 eV."], "ground_state": {"method": "r²SCAN", "program": "dft", "energy_above_hull_meV_per_atom": 32, "band_gap_eV": 0.65, "magnetic_order": "ferromagnetic", "kind_of_order_is_decided_in_this_method": false}, "notes_on_the_results": {"notes": ["Both edges belong to the minority spin.", "The remaining notes are on the crystal's structure and ground state.", "The crystal's relaxation began in space group P321 with 27 atoms in the primitive cell, and didn't keep that symmetry.", "Another structure of this formula, a measured one (COD 1006090) in space group P2_1/c, lies 30 meV per atom below the crystal."]}, "run_times": {"this_property": ["HSE06 single point with band energies (27 atoms, 30 k-points, bands at 10 k-points, spin-polarised): 94 s on 16 vCPUs (AMD EPYC)."]}}